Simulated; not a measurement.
{"formula": "Zr3FeZn2", "space_group": "P4/mmm", "property": "plasma frequency and Fermi velocity", "method": {"name": "r²SCAN", "program": "The DFT code and BoltzTraP2 26.3.1", "known_error": "In our tests on 28 metals, its plasma frequencies missed the measured ones by 13% in the median and were mostly too high, most of all in the magnets Fe and FeSn, at 1.7 and 2.6 times the measured."}, "notes": ["BoltzTraP2 interpolated the bands from 1680 irreducible k-points. The sums over the Fermi surface are at 300 K, without spin–orbit coupling. The plasma frequency is Drude's, unscreened. All electrons are taken to have one mean free path λ, which isn't calculated. Correlations that make electrons heavier are left out.", "These are the figures of the magnetic order that is given, and can change much with that order.", "The remaining notes are on the crystal's structure and ground state.", "r²SCAN puts the magnetic metals Cr, Fe and Co too low in energy beside many of their compounds, so one that has been made can seem unstable, most of all where that element is among its competing phases.", "r²SCAN can give a metal moments that are too large, or that the real one lacks, and can choose the wrong order."], "values": {"plasma_frequency_eV": 2.65, "rms_fermi_velocity_1e5_m_per_s": 2.78, "resistivity_times_mean_free_path_1e-16_ohm_m2": 21.6, "lowest_plasma_frequency_eV": 1.29, "highest_plasma_frequency_eV": 3.11, "resistivity_times_mean_free_path_along_best_axis_1e-16_ohm_m2": 15.9, "resistivity_times_mean_free_path_along_worst_axis_1e-16_ohm_m2": 79.7}, "structure": {"cell": {"a": 3.287, "c": 9.882}, "sites": [["Zr", "1a", 0, 0, 0], ["Zr", "2g", 0, 0, 0.3447], ["Fe", "1d", 0.5, 0.5, 0.5], ["Zn", "2h", 0.5, 0.5, 0.1715]], "relaxed_in": "r²SCAN", "starting_structure": "a calculated one from the Alexandria database"}, "ground_state": {"method": "r²SCAN", "program": "dft", "energy_above_hull_meV_per_atom": 32, "magnetic_order": "antiferromagnetic"}, "notes_on_the_results": {"notes": ["The plasma frequency is 3.11 eV in the ab plane and 1.29 along c, with a root mean square of 2.65. On their own k-mesh, these sums have 0.62 states per eV and atom at the Fermi level.", "The resistivity times λ is 15.9 × 10⁻¹⁶ Ω m² in the ab plane and 79.7 along c, with a harmonic mean of 21.6."]}, "run_times": {"this_property": ["r²SCAN single point with band energies, 11 runs (12 atoms, 484 k-points, spin-polarised): from 20 s (bands at 56 k-points) to 62 s (bands at 560 k-points) on 16 vCPUs, summing to 7.9 min.", "BoltzTraP2, band interpolation and Boltzmann transport, 5 runs (12 atoms): from 4 s (16 bands, 120 irreducible k-points) to 22 s (16 bands, 1,680 irreducible k-points) on 4 vCPUs (AMD EPYC), summing to 43 s.", "Together these used 2.2 vCPU-hours."]}}